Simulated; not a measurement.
{"formula": "EuIrGe3", "space_group": "I4mm", "property": "plasma frequency and Fermi velocity", "method": {"name": "r²SCAN", "program": "The DFT code and BoltzTraP2 26.3.1", "known_error": "In our tests on 28 metals, its plasma frequencies missed the measured ones by 13% in the median and were mostly too high, most of all in the magnets Fe and FeSn, at 1.7 and 2.6 times the measured."}, "notes": ["BoltzTraP2 interpolated the bands from 2186 irreducible k-points. The sums over the Fermi surface are at 300 K, without spin–orbit coupling, averaged over magnetic domains. The plasma frequency is Drude's, unscreened. All electrons are taken to have one mean free path λ, which isn't calculated. Correlations that make electrons heavier are left out.", "These are the figures of the magnetic order that is given, and can change much with that order.", "The remaining notes are on the crystal's structure and ground state.", "r²SCAN puts Eu's filled 4f levels too high, which narrows the gap of a compound of divalent Eu or closes it, and its volume can be 5% too small.", "r²SCAN can choose the wrong magnetic order in a metal."], "structure": {"cell": {"a": 4.426, "c": 10.055}, "sites": [["Eu", "2a", 0, 0, 0], ["Ir", "2a", 0, 0, 0.346], ["Ge", "2a", 0, 0, 0.5831], ["Ge", "4b", 0, 0.5, 0.2414]], "relaxed_in": "r²SCAN", "starting_structure": "a calculated one from the Materials Project"}, "values": {"plasma_frequency_eV": 3.23, "rms_fermi_velocity_1e5_m_per_s": 4.23, "resistivity_times_mean_free_path_1e-16_ohm_m2": 21.0, "lowest_plasma_frequency_eV": 3.02, "highest_plasma_frequency_eV": 3.62, "resistivity_times_mean_free_path_along_best_axis_1e-16_ohm_m2": 16.1, "resistivity_times_mean_free_path_along_worst_axis_1e-16_ohm_m2": 24.8}, "ground_state": {"method": "r²SCAN", "program": "dft", "energy_above_hull_meV_per_atom": 0, "magnetic_order": "antiferromagnetic"}, "notes_on_the_results": {"notes": ["The plasma frequency is 3.02 eV in the ab plane and 3.62 along c, with a root mean square of 3.23. On their own k-mesh, these sums have 0.44 states per eV and atom at the Fermi level.", "The resistivity times λ is 24.8 × 10⁻¹⁶ Ω m² in the ab plane and 16.1 along c, with a harmonic mean of 21.0.", "The remaining notes are on the crystal's structure and ground state.", "Spin–orbit coupling takes the ground state's density of states at the Fermi level from 0.46 to 0.58 per eV per atom."]}, "run_times": {"this_property": ["r²SCAN single point with band energies, 10 runs (10 atoms, 512 k-points, spin-polarised): from 54 s (bands at 134 k-points) to 1.8 min (bands at 729 k-points) on 16 vCPUs (AMD EPYC), summing to 13 min.", "BoltzTraP2, band interpolation and Boltzmann transport, 4 runs (10 atoms, 24 bands): from 8 s (134 irreducible k-points) to 37 s (2,186 irreducible k-points) on 4 vCPUs (AMD EPYC), summing to 67 s.", "Together these used 3.6 vCPU-hours."]}}